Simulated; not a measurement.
{"formula": "Sr4MgGa", "space_group": "C2/c", "property": "electric field gradients and quadrupole couplings", "method": {"name": "r²SCAN", "program": "dft", "known_error": "In our tests on 74 crystals, 83 quadrupole couplings of various elements lay typically 10% from the measured ones, and within 25% four times in five, though small ones can be far off."}, "notes": ["The gradients are for atoms at rest. Vzz is the tensor's principal value of largest size. A coupling is the size of eQVzz/h, for the isotope's tabulated quadrupole moment Q (Stone, IAEA, INDC(NDS)-0833, 2021). A site's number counts its element's sites in the structure's order."], "caution": "Some of these results are doubtful; see the notes after them.", "structure": {"cell": {"a": 9.894, "b": 14.893, "c": 7.12, "beta": 106.21}, "sites": [["Sr", "8f", 0.1048, 0.1689, 0.0445], ["Sr", "8f", 0.2163, 0.422, 0.3904], ["Mg", "4e", 0, 0.6275, 0.25], ["Ga", "4e", 0, 0.9997, 0.25]], "relaxed_in": "r²SCAN", "starting_structure": "a calculated one from the Alexandria database"}, "values": {"sites": {"Sr1": {"Vzz_1e21_V_per_m2": 4.16, "asymmetry": 0.19, "isotope": "87Sr", "quadrupole_coupling_size_MHz": 30.7, "highest_NQR_line_MHz": 5.1}, "Sr2": {"Vzz_1e21_V_per_m2": 3.25, "asymmetry": 0.26, "isotope": "87Sr", "quadrupole_coupling_size_MHz": 24.0, "highest_NQR_line_MHz": 3.98}, "Mg": {"Vzz_1e21_V_per_m2": -0.67, "asymmetry": 0.23, "isotope": "25Mg", "quadrupole_coupling_size_MHz": 3.22, "highest_NQR_line_MHz": 0.957}, "Ga": {"Vzz_1e21_V_per_m2": 9.24, "asymmetry": 0.33, "Vzz_axis": "along c (towards a neighbouring Ga)", "isotope": "69Ga", "quadrupole_coupling_size_MHz": 38.2, "highest_NQR_line_MHz": 19.4}}}, "ground_state": {"method": "r²SCAN", "program": "dft", "energy_above_hull_meV_per_atom": 68, "magnetic_order": "none"}, "notes_on_the_results": {"notes": ["At Ga, a coarser mesh of k-points changes the gradient by 5%.", "By Löwdin's projections, Ga's p orbital along the axis of Vzz holds 0.63 electrons, and the two across it 0.96 each on average. These counts move charge from anions to cations, so they compare only between sites with like neighbours, and to about 0.03 electron. In our tests such counts followed large changes of a gradient, but not always those of about 10%.", "At Sr1, Sr2 and Mg, a coarser mesh of k-points may change the gradient by up to a quarter, or by 0.04 × 10²¹ V/m² where it is small."]}, "run_times": {"this_property": ["r²SCAN single point with electric field gradients, 2 runs (12 atoms): 15 s (200 k-points) and 28 s (441 k-points) on 16 vCPUs (AMD EPYC).", "r²SCAN single point (12 atoms, 200 k-points): 24 s on 16 vCPUs (AMD EPYC).", "Together these used 18 vCPU-minutes."]}}